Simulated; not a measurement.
{"formula": "CaPdAlGe2", "space_group": "I-4m2", "property": "relaxed structure and formation energy", "method": {"name": "r²SCAN", "program": "dft", "known_error": "On alloys and other crystals with few anions or none in our tests, it missed measured formation enthalpies by 0.05 eV per atom and volumes by 1.5% on average. Its competing phases and elements may have used any of our builds. Put on one zero, their energies agreed within 0.13 meV per atom in nine of ten, but about one magnetic run in fifty ended in another state."}, "notes": ["A learned potential took the relaxation's first steps, and DFT finished it. No distortion of lower symmetry was looked for, except any that an order of spins or orbitals brings, so the crystal may be unstable against one.", "The hull is built from a list of measured and predicted phases of these elements, in the same method. Most of those were relaxed by a learned potential and then loosely by DFT, which in a few left the potential's cell as it was.", "In our tests the cohesive energies of 22 transition metals missed by 0.4 eV per atom on average, and a compound carries its elements' errors in proportion.", "The states at the Fermi level are averaged over about 0.1 eV.", "The formation energy is relative to fcc Ca, fcc Pd (ferromagnetic in r²SCAN, unlike the real metal; the moments lower that metal by about 10 meV per Pd atom), fcc Al and diamond Ge.", "Our list of phases has no other structure of this formula, so none was compared."], "structure": {"cell": {"a": 4.144, "c": 10.895}, "sites": [["Ca", "2a", 0, 0, 0], ["Pd", "2c", 0, 0.5, 0.25], ["Al", "2d", 0, 0.5, 0.75], ["Ge", "4e", 0, 0, 0.3869]], "relaxed_in": "r²SCAN", "before_relaxation": {"source": "a calculated one from the Alexandria database", "space_group": "I-4m2", "cell": {"a": 4.181, "c": 10.981}, "sites": [["Ca", "2a", 0, 0, 0], ["Pd", "2c", 0, 0.5, 0.25], ["Al", "2d", 0, 0.5, 0.75], ["Ge", "4e", 0, 0, 0.3865]]}}, "values": {"formation_energy_eV_per_atom": -0.618, "energy_above_hull_meV_per_atom": 89, "cohesive_energy_eV_per_atom": 4.12, "band_gap_eV": 0.0, "states_at_fermi_level_per_eV_per_atom": 0.21, "unenhanced_sommerfeld_coefficient_mJ_per_K2_per_mol_of_atoms": 0.48, "density_g_per_cm3": 5.66, "volume_Å3_per_atom": 18.71, "magnetic_order": "none", "dimensions_of_bonding": 3, "is_polar": false, "nearest_neighbours_Å": {"Ge–Ge": 2.47, "Al–Ge": 2.55, "Pd–Ge": 2.55, "Ca–Ge": 3.18}, "neighbours": {"Ca": "8 Ge at 3.18 Å, 4 Pd at 3.42 Å and 4 Al at 3.42 Å", "Pd": "4 Ge at 2.55 Å, 4 Al at 2.93 Å and 4 Ca at 3.42 Å", "Al": "4 Ge at 2.55 Å, 4 Pd at 2.93 Å and 4 Ca at 3.42 Å", "Ge": "1 Ge at 2.47 Å, 2 Pd at 2.55 Å, 2 Al at 2.55 Å and 4 Ca at 3.18 Å"}, "lowest_mixture_of_other_formulas": [{"formula": "CaGe2", "space_group": "R-3m", "share_of_atoms": 0.6, "formation_energy_eV_per_atom": -0.56, "structure_is_from": "the Materials Project"}, {"formula": "PdAl", "space_group": "P2_13", "share_of_atoms": 0.4, "formation_energy_eV_per_atom": -0.926, "structure_is_from": "the Materials Project"}], "energy_above_that_mixture_meV_per_atom": 89}, "notes_on_the_results": {"notes": ["No moments survive from a start with parallel spins."]}, "run_times": {"relaxation_and_ground_state": ["The learned potential PET-MAD, first guess at the structure, which DFT may not use (5 atoms): 15 s on 4 vCPUs (AMD EPYC).", "r²SCAN single point, 4 runs (5 atoms): from 6 s (400 k-points, light settings) to 15 s (864 k-points) on 4 vCPUs (Intel Xeon), summing to 40 s.", "r²SCAN relaxation, 2 runs (5 atoms): 15 s (400 k-points, 6 steps) and 19 s (864 k-points, 4 steps) on 4 vCPUs (Intel Xeon).", "r²SCAN single point with band energies (5 atoms, 512 k-points, bands at 187 k-points): 23 s on 4 vCPUs (Intel Xeon).", "Together these used 7.5 vCPU-minutes."]}}